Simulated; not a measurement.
{"formula": "RbMgTiBr6", "space_group": "C2/c", "property": "electric field gradients and quadrupole couplings", "method": {"name": "r²SCAN+U+rVV10 (U = 1.4 eV on Ti)", "program": "dft", "known_error": "In our tests on 74 crystals, none a known magnet or with a U, 83 quadrupole couplings lay typically 10% from the measured ones, but small ones can be far off, and in four salts with nearly degenerate d orbitals Fe's Mössbauer splittings were mostly 1.6 to 3 times too large."}, "notes": ["The gradients are for atoms at rest. Vzz is the tensor's principal value of largest size. A coupling is the size of eQVzz/h, for the isotope's tabulated quadrupole moment Q (Stone, IAEA, INDC(NDS)-0833, 2021). A site's number counts its element's sites in the structure's order.", "The gradients are those of the magnetic state, whose order, uneven filling of the orbitals or slight distortion can give a site a gradient or an asymmetry that the structure's symmetry forbids. Where it makes a site's atoms differ, the largest is given. An NQR line leaves out the hyperfine field of that order, which would split it.", "The remaining notes are on the crystal's structure and ground state.", "The crystal's structure is within 0.1 Å of space group P-31c.", "In our tests on five chlorides and bromides, the gap in r²SCAN with a U was up to 1.5 eV too narrow.", "r²SCAN+U+rVV10 can choose the wrong magnetic order, or give one to a crystal that really has none.", "A U can give moments to a compound with one d electron that really has none, as it does the metal SrVO₃, and VO₂, whose ions really pair.", "With a U, an order of the d orbitals can distort a crystal far more than it really does."], "caution": "Some of these results are doubtful; see the notes after them.", "values": {"sites": {"Rb": {"Vzz_1e21_V_per_m2": -2.61, "asymmetry": 0.15, "isotope": "87Rb", "quadrupole_coupling_size_MHz": 8.42, "highest_NQR_line_MHz": 4.22}, "Mg": {"Vzz_1e21_V_per_m2": 0.107, "asymmetry": 0.79, "isotope": "25Mg", "quadrupole_coupling_size_MHz": 0.516, "highest_NQR_line_MHz": 0.141}, "Ti": {"Vzz_1e21_V_per_m2": 8.77, "asymmetry": 0.31, "isotope": "49Ti", "quadrupole_coupling_size_MHz": 52.4, "highest_NQR_line_MHz": 11.1}, "Br1": {"Vzz_1e21_V_per_m2": -14.7, "asymmetry": 0.91, "Vzz_axis": "at 89° to its shortest bond (to Ti)", "isotope": "79Br", "quadrupole_coupling_size_MHz": 110, "highest_NQR_line_MHz": 61.9}, "Br2": {"Vzz_1e21_V_per_m2": 13.2, "asymmetry": 0.9, "Vzz_axis": "towards a neighbouring Ti", "isotope": "79Br", "quadrupole_coupling_size_MHz": 98.3, "highest_NQR_line_MHz": 55.4}, "Br3": {"Vzz_1e21_V_per_m2": -14.3, "asymmetry": 0.83, "Vzz_axis": "at 89° to its shortest bond (to Ti)", "isotope": "79Br", "quadrupole_coupling_size_MHz": 106, "highest_NQR_line_MHz": 59.0}}}, "structure": {"cell": {"a": 6.815, "b": 11.763, "c": 15.011, "beta": 90.28}, "sites": [["Rb", "4a", 0, 0, 0], ["Mg", "4e", 0, 0.3299, 0.25], ["Ti", "4e", 0, 0.6664, 0.25], ["Br", "8f", 0.132, 0.4979, 0.8494], ["Br", "8f", 0.1786, 0.1866, 0.8498], ["Br", "8f", 0.1908, 0.1833, 0.3517]], "relaxed_in": "r²SCAN+U+rVV10 (U = 1.4 eV on Ti)", "starting_structure": "a calculated one from the Alexandria database"}, "ground_state": {"method": "r²SCAN+U+rVV10", "program": "dft", "energy_above_hull_meV_per_atom": 33, "magnetic_order": "ferromagnetic", "kind_of_order_is_decided_in_this_method": false}, "notes_on_the_results": {"notes": ["By Löwdin's projections, Br1's p orbital along the axis of Vzz holds 1.94 electrons, and the two across it 1.82 each on average; Br2's p orbital along the axis of Vzz holds 1.77 electrons, and the two across it 1.91 each on average; Br3's p orbital along the axis of Vzz holds 1.94 electrons, and the two across it 1.83 each on average. These counts move charge from anions to cations, so they compare only between sites with like neighbours, and to about 0.03 electron. In our tests an imbalance of under 0.2 electron followed the gradient poorly.", "Where the asymmetry is near 1, Vzz's sign and axis say little.", "The remaining notes are on the crystal's structure and ground state.", "The crystal's relaxation began in space group P-31c with 18 atoms in the primitive cell, and didn't keep that symmetry.", "The magnetic order is undecided, since the lowest states are too close to rank with confidence.", "The electrons with a U may settle in several states, and this is the lowest that a search found in this cell."]}, "run_times": {"this_property": ["r²SCAN+U+rVV10 single point with electric field gradients (18 atoms, 75 k-points, spin-polarised): 67 s on 16 vCPUs (Intel Xeon).", "r²SCAN+U+rVV10 single point (18 atoms, 75 k-points, spin-polarised): 57 s on 16 vCPUs (Intel Xeon).", "Together these used 33 vCPU-minutes."]}}